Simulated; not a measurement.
{"formula": "Ti2RhPdCu2Al2", "space_group": "P-4m2", "property": "orbital make-up of the electronic states", "method": {"name": "r²SCAN, with Löwdin's projections of the states", "program": "our DFT code", "known_error": "In our tests on 61 crystals, our DFT code and VASP agreed within 0.05 eV on a centre and 1 point on a share nine times in ten, but another choice of orbitals often changes a share by 10 to 60% of itself, and typically moves a centre by 0.1 eV, or by 0.3 for an early metal's d and 0.7 for a metal's p."}, "notes": ["Our DFT code projects the states on free atoms' orbitals, made orthogonal by Löwdin's method, and our own script averages over energy, so counts and shares are approximate.", "A shell's centre is the mean energy of the middle 80% of its filled states, over all its element's atoms, and its marks are the means around their 10% and 90% points. Its count includes its share of the bonds, so a formally empty shell has one too.", "Energies are from the Fermi level, and states are counted down to −12 eV, or −17 for Ti 3d and Al 3p. A shell may have gaps between its marks, so its centre is a mean and needn't be a level. Weight in a distant band can pull a mark far out, and the centre too.", "Densities of states are of both spins, and are converged to about 5%, except beside narrow peaks and in dips. Those at the Fermi level are averaged over about 0.1 eV, so beside a steep edge they take in its tail.", "The rest of the states lies in shells that aren't named, such as most elements' outer s, or in no orbital, as between the atoms. Most metals' empty p shells aren't projected on, so their neighbours' counts and shares take in part of that weight."], "structure": {"cell": {"a": 4.293, "c": 6.086}, "sites": [["Ti", "2g", 0, 0.5, 0.2442], ["Rh", "1a", 0, 0, 0], ["Pd", "1c", 0.5, 0.5, 0.5], ["Cu", "1b", 0.5, 0.5, 0], ["Cu", "1d", 0, 0, 0.5], ["Al", "2g", 0, 0.5, 0.7512]], "relaxed_in": "r²SCAN", "starting_structure": "a calculated one from the Open Quantum Materials Database"}, "values": {"filled_shells": {"Ti 3d": {"electrons_per_atom": 2.9, "centre_eV": -2.2, "lower_mark_eV": -5.2, "upper_mark_eV": -0.2}, "Rh 4d": {"electrons_per_atom": 8.4, "centre_eV": -3.22, "lower_mark_eV": -4.9, "upper_mark_eV": -1.5}, "Pd 4d": {"electrons_per_atom": 9.2, "centre_eV": -4.13, "lower_mark_eV": -5.5, "upper_mark_eV": -2.5}, "Cu 3d": {"electrons_per_atom": 9.7, "centre_eV": -3.49, "lower_mark_eV": -4.5, "upper_mark_eV": -2.4}, "Al 3p": {"electrons_per_atom": 2.7, "centre_eV": -3.34, "lower_mark_eV": -6.1, "upper_mark_eV": -0.6}}, "states_at_the_fermi_level_per_eV_per_atom": 0.64, "mean_states_per_eV_per_atom_in_ranges_from_the_fermi_level": {"−1.5 to 0 eV": 0.59, "−0.3 to 0 eV": 0.68, "0 to 0.3 eV": 0.51, "0 to 1.5 eV": 0.77}, "shares_at_the_fermi_level_percent": {"Ti 3d": 56, "Al 3p": 14, "Cu 3d": 10, "Rh 4d": 9, "Pd 4d": 4, "the rest": 7}, "states_at_the_fermi_level_per_eV_per_atom_of_its_element": {"Ti 3d": 1.45, "Rh 4d": 0.44, "Pd 4d": 0.18, "Cu 3d": 0.26, "Al 3p": 0.36}}, "ground_state": {"method": "r²SCAN", "program": "our DFT code", "energy_above_hull_meV_per_atom": 21, "magnetic_order": "none"}, "notes_on_the_results": {"notes": ["Within 1.5 eV of the Fermi level the density of states, per eV and atom and averaged over about 0.1 eV, is highest (1.98) at +1.40 eV. Within 1.5 eV of the Fermi level it is lowest (0.19) at +0.40 eV."]}, "run_times": {"this_property": ["Our DFT code, r²SCAN single point with density of states (8 atoms, 384 k-points, 2,475-point k-mesh for the density of states): 72 s on 4 vCPUs (AMD EPYC)."]}}